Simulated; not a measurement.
{"series": "Ions by the loss of CO from Mo(CO)4L (L neutral), in the gas", "what_changes": "the ligand L", "about": "These values are gathered from the members' own records, and the series may have further members that aren't given here. A pair of members is compared in the methods that have both. The methods disagree on it if two put it in opposite orders, each by more than any stated margin, and it's otherwise too close to tell if one is within that margin. Signs are counted likewise. A percentage is null where the mean size is within the margin. Agreement between methods doesn't show that they're right.", "quantities": [{"quantity": "the threshold at 0 K of dissociative ionisation, in eV", "methods_and_checks": ["A threshold is the least energy that an electron has to bring for the parts at rest, with no barrier or resonance calculated, and a negative one means that the step gives out energy. Single points in PySCF, in a triple-zeta basis with diffuse functions (quadruple zeta for CCSD(T)), on ωB97X-D3(BJ) structures, with a shared spin–orbit shift and, unless the value is vertical, zero-point energy. A member may never have been made. Each ion has the lowest form that any start reached. Other isomers weren't searched for, and may lie lower. The check that follows covers only the members that are marked as within it. On 16 measured thresholds of dissociative ionisation (of halomethanes, three hydrides and three carbonyls), ωB97M-V is off by a mean of 0.25 eV (2.1%), which passes the limit of 3% that was set beforehand, as do its trends."], "members": [{"member": "e⁻ + Mo(cod)(CO)4 → Mo(cod)(CO)3⁺ + CO + 2 e⁻ (L = cod, 1,5-cyclooctadiene)", "note": "ωB97M-V lies 0.44 eV outside the other functionals' range for this value, so the main value is unsure. In smaller compounds of transition metals where it did so, CCSD(T) usually lay towards the others.", "ωB97M-V": 8.1, "PBE0-D3(BJ)": 8.55, "r²SCAN-D4": 8.67, "B2GP-PLYP-D3(BJ)": 8.74}, {"member": "e⁻ + Mo(C4H6)(CO)4 → Mo(C4H6)(CO)3⁺ + CO + 2 e⁻ (L = C4H6, butadiene)", "note": "ωB97M-V lies 0.46 eV outside the other functionals' range for this value, so the main value is unsure. In smaller compounds of transition metals where it did so, CCSD(T) usually lay towards the others.", "ωB97M-V": 8.45, "PBE0-D3(BJ)": 8.9, "r²SCAN-D4": 9.01, "B2GP-PLYP-D3(BJ)": 9.04}, {"member": "e⁻ + Mo(C2H4)(CO)4 → Mo(C2H4)(CO)3⁺ + CO + 2 e⁻ (L = C2H4, ethylene)", "note": "ωB97M-V lies 0.56 eV outside the other functionals' range for this value, so the main value is unsure. In smaller compounds of transition metals where it did so, CCSD(T) usually lay towards the others.", "ωB97M-V": 8.76, "PBE0-D3(BJ)": 9.31, "r²SCAN-D4": 9.47, "B2GP-PLYP-D3(BJ)": 9.43}, {"member": "e⁻ + Mo(vtms)(CO)4 → Mo(vtms)(CO)3⁺ + CO + 2 e⁻ (L = vtms, vinyltrimethylsilane)", "note": "ωB97M-V lies 0.51 eV outside the other functionals' range for this value, so the main value is unsure. In smaller compounds of transition metals where it did so, CCSD(T) usually lay towards the others. Its own record has more doubts.", "ωB97M-V": 8.01, "PBE0-D3(BJ)": 8.52, "r²SCAN-D4": 8.67, "B2GP-PLYP-D3(BJ)": 8.71}, {"member": "e⁻ + Mo(C2Me2)(CO)4 → Mo(C2Me2)(CO)3⁺ + CO + 2 e⁻ (L = C2Me2, 2-butyne)", "note": "ωB97M-V lies 0.40 eV outside the other functionals' range for this value, so the main value is unsure. In smaller compounds of transition metals where it did so, CCSD(T) usually lay towards the others.", "ωB97M-V": 8.52, "PBE0-D3(BJ)": 8.92, "r²SCAN-D4": 9.0, "B2GP-PLYP-D3(BJ)": 9.02}, {"member": "e⁻ + Mo(CO)4(CNMe) → Mo(CO)3(CNMe)⁺ + CO + 2 e⁻ (L = CNMe, methyl isocyanide)", "note": "ωB97M-V lies 0.59 eV outside the other functionals' range for this value, so the main value is unsure. In smaller compounds of transition metals where it did so, CCSD(T) usually lay towards the others.", "ωB97M-V": 8.39, "PBE0-D3(BJ)": 8.97, "r²SCAN-D4": 9.15, "B2GP-PLYP-D3(BJ)": 9.09}, {"member": "e⁻ + Mo(CO)4(PF3) → Mo(CO)3(PF3)⁺ + CO + 2 e⁻ (L = PF3, trifluorophosphine)", "note": "ωB97M-V lies 0.53 eV outside the other functionals' range for this value, so the main value is unsure. In smaller compounds of transition metals where it did so, CCSD(T) usually lay towards the others.", "ωB97M-V": 9.36, "PBE0-D3(BJ)": 9.88, "r²SCAN-D4": 10.02, "B2GP-PLYP-D3(BJ)": 10.03}, {"member": "e⁻ + Mo(CO)4(PH3) → Mo(CO)3(PH3)⁺ + CO + 2 e⁻ (L = PH3, phosphine)", "note": "ωB97M-V lies 0.54 eV outside the other functionals' range for this value, so the main value is unsure. In smaller compounds of transition metals where it did so, CCSD(T) usually lay towards the others.", "ωB97M-V": 8.74, "PBE0-D3(BJ)": 9.28, "r²SCAN-D4": 9.45, "B2GP-PLYP-D3(BJ)": 9.43}, {"member": "e⁻ + Mo(CO)4(PMe3) → Mo(CO)3(PMe3)⁺ + CO + 2 e⁻ (L = PMe3, trimethylphosphine)", "note": "ωB97M-V lies 0.45 eV outside the other functionals' range for this value, so the main value is unsure. In smaller compounds of transition metals where it did so, CCSD(T) usually lay towards the others.", "ωB97M-V": 8.35, "PBE0-D3(BJ)": 8.79, "r²SCAN-D4": 8.92, "B2GP-PLYP-D3(BJ)": 8.97}, {"member": "e⁻ + Mo(CO)4(NH3) → Mo(CO)3(NH3)⁺ + CO + 2 e⁻ (L = NH3, ammine)", "note": "ωB97M-V lies 0.56 eV outside the other functionals' range for this value, so the main value is unsure. In smaller compounds of transition metals where it did so, CCSD(T) usually lay towards the others.", "ωB97M-V": 8.34, "PBE0-D3(BJ)": 8.9, "r²SCAN-D4": 9.1, "B2GP-PLYP-D3(BJ)": 9.05}, {"member": "e⁻ + Mo(CO)4(NMe3) → Mo(CO)3(NMe3)⁺ + CO + 2 e⁻ (L = NMe3, trimethylamine)", "note": "ωB97M-V lies 0.52 eV outside the other functionals' range for this value, so the main value is unsure. In smaller compounds of transition metals where it did so, CCSD(T) usually lay towards the others.", "ωB97M-V": 8.05, "PBE0-D3(BJ)": 8.56, "r²SCAN-D4": 8.74, "B2GP-PLYP-D3(BJ)": 8.71}, {"member": "e⁻ + Mo(CO)4(py) → Mo(CO)3(py)⁺ + CO + 2 e⁻ (L = py, pyridine)", "note": "ωB97M-V lies 0.54 eV outside the other functionals' range for this value, so the main value is unsure. In smaller compounds of transition metals where it did so, CCSD(T) usually lay towards the others.", "ωB97M-V": 7.99, "PBE0-D3(BJ)": 8.53, "r²SCAN-D4": 8.72, "B2GP-PLYP-D3(BJ)": 8.68}, {"member": "e⁻ + Mo(CO)4(OH2) → Mo(CO)3(OH2)⁺ + CO + 2 e⁻ (L = OH2, aqua)", "note": "ωB97M-V lies 0.57 eV outside the other functionals' range for this value, so the main value is unsure. In smaller compounds of transition metals where it did so, CCSD(T) usually lay towards the others.", "ωB97M-V": 8.45, "PBE0-D3(BJ)": 9.02, "r²SCAN-D4": 9.2, "B2GP-PLYP-D3(BJ)": 9.15}, {"member": "e⁻ + Mo(CO)4(SMe2) → Mo(CO)3(SMe2)⁺ + CO + 2 e⁻ (L = SMe2, dimethyl sulfide)", "note": "ωB97M-V lies 0.51 eV outside the other functionals' range for this value, so the main value is unsure. In smaller compounds of transition metals where it did so, CCSD(T) usually lay towards the others.", "ωB97M-V": 8.41, "PBE0-D3(BJ)": 8.92, "r²SCAN-D4": 9.07, "B2GP-PLYP-D3(BJ)": 9.1}], "agreement": {"all methods": {"on_each_member's_sign": {"agree": 14, "disagree": 0}, "on_each_pair's_order": {"agree": 67, "disagree": 6, "too_close_to_tell": 18}}, "PBE0-D3(BJ) against ωB97M-V": {"on_each_member's_sign": {"agree": 14, "disagree": 0}, "on_each_pair's_order": {"agree": 68, "disagree": 2, "too_close_to_tell": 21}, "mean_difference": 0.509, "mean_absolute_difference_as_percent_of_the_mean_size": 6.0, "mean_absolute_difference_in_changes_between_members_as_percent_of_their_mean_size": 15.8}, "r²SCAN-D4 against ωB97M-V": {"on_each_member's_sign": {"agree": 14, "disagree": 0}, "on_each_pair's_order": {"agree": 68, "disagree": 6, "too_close_to_tell": 17}, "mean_difference": 0.662, "mean_absolute_difference_as_percent_of_the_mean_size": 7.9, "mean_absolute_difference_in_changes_between_members_as_percent_of_their_mean_size": 25.0}, "B2GP-PLYP-D3(BJ) against ωB97M-V": {"on_each_member's_sign": {"agree": 14, "disagree": 0}, "on_each_pair's_order": {"agree": 69, "disagree": 3, "too_close_to_tell": 19}, "mean_difference": 0.659, "mean_absolute_difference_as_percent_of_the_mean_size": 7.8, "mean_absolute_difference_in_changes_between_members_as_percent_of_their_mean_size": 14.7}}}, {"quantity": "the threshold at 0 K of dissociative attachment, with the electron on what remains, in eV", "methods_and_checks": ["A threshold is the least energy that an electron has to bring for the parts at rest, with no barrier or resonance calculated, and a negative one means that the step gives out energy. Single points in PySCF, in a triple-zeta basis with diffuse functions (quadruple zeta for CCSD(T)), on ωB97X-D3(BJ) structures, with a shared spin–orbit shift and, unless the value is vertical, zero-point energy. A member may never have been made. Each ion has the lowest form that any start reached. Other isomers weren't searched for, and may lie lower. Thresholds of attachment aren't checked against measurements."], "members": [{"member": "e⁻ + Mo(cod)(CO)4 → Mo(cod)(CO)3⁻ + CO (L = cod, 1,5-cyclooctadiene)", "ωB97M-V": 0.18, "PBE0-D3(BJ)": 0.19, "B2GP-PLYP-D3(BJ)": 0.19}, {"member": "e⁻ + Mo(C4H6)(CO)4 → Mo(C4H6)(CO)3⁻ + CO (L = C4H6, butadiene)", "ωB97M-V": -0.33, "PBE0-D3(BJ)": -0.29, "r²SCAN-D4": -0.36, "B2GP-PLYP-D3(BJ)": -0.27}, {"member": "e⁻ + Mo(C2H4)(CO)4 → Mo(C2H4)(CO)3⁻ + CO (L = C2H4, ethylene)", "PBE0-D3(BJ)": 0.09, "r²SCAN-D4": 0.01, "B2GP-PLYP-D3(BJ)": 0.09}, {"member": "e⁻ + Mo(vtms)(CO)4 → Mo(vtms)(CO)3⁻ + CO (L = vtms, vinyltrimethylsilane)", "note": "Mo(vtms)(CO)4 keeps 1 imaginary mode, of up to 189i cm⁻¹, which pushing the atoms that way didn't remove."}, {"member": "e⁻ + Mo(C2Me2)(CO)4 → Mo(C2Me2)(CO)3⁻ + CO (L = C2Me2, 2-butyne)", "ωB97M-V": -0.08, "PBE0-D3(BJ)": -0.01, "r²SCAN-D4": -0.09, "B2GP-PLYP-D3(BJ)": -0.02}, {"member": "e⁻ + Mo(CO)4(CNMe) → Mo(CO)3(CNMe)⁻ + CO (L = CNMe, methyl isocyanide)", "ωB97M-V": 0.45, "PBE0-D3(BJ)": 0.43, "r²SCAN-D4": 0.29, "B2GP-PLYP-D3(BJ)": 0.46}, {"member": "e⁻ + Mo(CO)4(PF3) → Mo(CO)3(PF3)⁻ + CO (L = PF3, trifluorophosphine)", "ωB97M-V": -0.19, "PBE0-D3(BJ)": -0.13, "r²SCAN-D4": -0.2, "B2GP-PLYP-D3(BJ)": -0.15}, {"member": "e⁻ + Mo(CO)4(PH3) → Mo(CO)3(PH3)⁻ + CO (L = PH3, phosphine)", "ωB97M-V": 0.47, "PBE0-D3(BJ)": 0.51, "r²SCAN-D4": 0.43, "B2GP-PLYP-D3(BJ)": 0.46}, {"member": "e⁻ + Mo(CO)4(PMe3) → Mo(CO)3(PMe3)⁻ + CO (L = PMe3, trimethylphosphine)", "ωB97M-V": 0.68, "PBE0-D3(BJ)": 0.74, "r²SCAN-D4": 0.67, "B2GP-PLYP-D3(BJ)": 0.66}, {"member": "e⁻ + Mo(CO)4(NH3) → Mo(CO)3(NH3)⁻ + CO (L = NH3, ammine)", "ωB97M-V": 0.84, "PBE0-D3(BJ)": 0.83, "r²SCAN-D4": 0.84, "B2GP-PLYP-D3(BJ)": 0.78}, {"member": "e⁻ + Mo(CO)4(NMe3) → Mo(CO)3(NMe3)⁻ + CO (L = NMe3, trimethylamine)", "ωB97M-V": 0.92, "PBE0-D3(BJ)": 0.93, "r²SCAN-D4": 0.88, "B2GP-PLYP-D3(BJ)": 0.87}, {"member": "e⁻ + Mo(CO)4(py) → Mo(CO)3(py)⁻ + CO (L = py, pyridine)", "ωB97M-V": 0.12, "PBE0-D3(BJ)": 0.17, "r²SCAN-D4": 0.12, "B2GP-PLYP-D3(BJ)": 0.27}, {"member": "e⁻ + Mo(CO)4(OH2) → Mo(CO)3(OH2)⁻ + CO (L = OH2, aqua)", "ωB97M-V": 0.68, "PBE0-D3(BJ)": 0.67, "r²SCAN-D4": 0.65, "B2GP-PLYP-D3(BJ)": 0.63}, {"member": "e⁻ + Mo(CO)4(SMe2) → Mo(CO)3(SMe2)⁻ (rearranged) + CO (L = SMe2, dimethyl sulfide)", "note": "Mo(CO)3(SMe2)⁻ has 1 stretched or broken C–S bond (4.00 Å) and 1 new Mo–C contact at a bonding distance (2.20 Å). So this value isn't comparable with an intact ion's. That form came from a start with a ligand already split, which anions with most other ligands didn't have.", "ωB97M-V": -0.63, "PBE0-D3(BJ)": -0.31, "r²SCAN-D4": -0.44, "B2GP-PLYP-D3(BJ)": -0.32}]}]}